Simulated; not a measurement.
{"formula": "CdSe", "space_group": "P6_3mc", "property": "the elastic constants, and the bulk, shear and Young's moduli", "method": {"name": "small strains, starting from the crystal as relaxed in OFR2", "program": "VASP 6.6.1", "run_in": "OFR2", "as_run": ["VASP strained the relaxed crystal, in OFR2."], "in_general": "The cell is strained slightly along each independent direction, its atoms are relaxed, and the elastic constants are read from the stresses, in the ground state's own method and magnetic order. The moduli are Hill's means for a dense polycrystal at 0 K. They say how a perfect crystal gives at first, and nothing of when it yields or breaks. Our DFT code, VASP or ABINIT gives the forces and stresses, and our own scripts fit the constants to them. Outside our DFT code they also relax the atoms, and they correct VASP's stress for its cutoff."}, "notes": ["VASP strained the relaxed crystal, in OFR2."], "caution": "Some of these results are doubtful; see the notes after them.", "values": {"bulk_modulus_in_GPa": null, "shear_modulus_in_GPa": null, "Young's_modulus_in_GPa": null}, "structure": {"cell": {"a": 4.302, "c": 7.018}, "sites": [["Cd", "2b", "1/3", "2/3", 0], ["Se", "2b", "1/3", "2/3", 0.3757]], "relaxed_in": "OFR2", "starting_structure": "a measured one from the Crystallography Open Database"}, "notes_on_the_results": {"notes": ["Stiffness: no reliable result. Two cells with opposite strains lie on average 0.08 meV per atom lower than they would if their stress were linear in the strain, so the stresses give no reliable elastic constants. That happens where the atoms are about to shift off their places, and any strain of that kind tips them.", "A linear fit to the stresses all the same gives, in GPa, C₁₁ = 73.1, C₁₂ = 45.6, C₁₃ = 38.7, C₃₃ = 83.2, C₄₄ = 12.3 (atoms relaxed under strains of about 1%, x along a and y in the plane of a and b). Hill's mean of those gives a bulk modulus of 52.8 GPa and a shear modulus of 14.4 GPa. These numbers may be far off, and don't count as results."]}, "run_times": {"this_calculation": ["The learned potential PET-OMat, finite-difference Hessian to precondition DFT's relaxation, 5 runs (4 atoms): 7 to 11 s each on 4 vCPUs (Intel Xeon), summing to 47 s.", "VASP, OFR2 relaxation in a fixed cell for the elastic constants, 5 runs (4 atoms, 600 k-points): from 43 s (2 steps) to 2.9 min (3 steps) on 16 vCPUs, summing to 8.5 min.", "Together these used 2.3 vCPU-hours."]}}